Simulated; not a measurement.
{"formula": "La5MgCu4", "space_group": "P4/mmm", "property": "relaxed structure and formation energy", "method": {"name": "r²SCAN", "program": "dft", "known_error": "On alloys and other crystals with few anions or none in our tests, it missed measured formation enthalpies by 0.05 eV per atom and volumes by 1.5% on average. Its competing phases and elements may have used any of our builds. Put on one zero, their energies agreed within 0.13 meV per atom in nine of ten, but about one magnetic run in fifty ended in another state."}, "notes": ["A learned potential took the relaxation's first steps, and DFT finished it. No distortion of lower symmetry was looked for, except any that an order of spins or orbitals brings, so the crystal may be unstable against one.", "The hull is built from a list of measured and predicted phases of these elements, in the same method. Most of those were relaxed by a learned potential and then loosely by DFT, which in a few left the potential's cell as it was.", "In our tests the cohesive energies of 22 transition metals missed by 0.4 eV per atom on average, and a compound carries its elements' errors in proportion.", "The states at the Fermi level are averaged over about 0.1 eV.", "A label such as La1 counts that element's sites, in the structure's order.", "The formation energy is relative to double hcp La, hcp Mg and fcc Cu.", "Our list of phases has no other structure of this formula, so none was compared."], "values": {"formation_energy_eV_per_atom": -0.107, "energy_above_hull_meV_per_atom": 48, "cohesive_energy_eV_per_atom": 3.8, "band_gap_eV": 0.0, "states_at_fermi_level_per_eV_per_atom": 0.84, "unenhanced_sommerfeld_coefficient_mJ_per_K2_per_mol_of_atoms": 1.99, "density_g_per_cm3": 6.29, "volume_Å3_per_atom": 25.71, "magnetic_order": "none", "dimensions_of_bonding": 3, "is_polar": false, "nearest_neighbours_Å": {"La–Cu": 3.1, "La–Mg": 3.51}, "neighbours": {"La1": "8 Cu at 3.16 Å and 6 La (2 at 3.64 and 4 at 3.67 Å)", "La2": "8 Cu at 3.18 Å and 6 La (1 at 3.54, 1 at 3.64 and 4 at 3.67 Å)", "La3": "4 Cu at 3.10 Å, 4 Mg at 3.51 Å and 5 La (1 at 3.54 and 4 at 3.67 Å)", "Mg": "8 La at 3.51 Å and 4 Mg at 3.67 Å", "Cu1": "8 La (4 at 3.16 and 4 at 3.18 Å)", "Cu2": "8 La (4 at 3.10 and 4 at 3.18 Å) [cube]"}, "shortest_distances_of_other_pairs_Å": {"Cu–Cu": 3.6}, "lowest_mixture_of_other_formulas": [{"formula": "LaCu", "space_group": "Pnma", "share_of_atoms": 0.5, "formation_energy_eV_per_atom": -0.162, "structure_is_from": "the Materials Project"}, {"formula": "La2MgCu2", "space_group": "P4/mbm", "share_of_atoms": 0.375, "formation_energy_eV_per_atom": -0.175, "structure_is_from": "the Materials Project"}, {"formula": "La4Mg", "space_group": "I4/mmm", "share_of_atoms": 0.125, "formation_energy_eV_per_atom": -0.065, "structure_is_from": "the Materials Project"}], "energy_above_that_mixture_meV_per_atom": 48}, "structure": {"cell": {"a": 3.668, "c": 19.105}, "sites": [["La", "1a", 0, 0, 0], ["La", "2g", 0, 0, 0.1905], ["La", "2g", 0, 0, 0.3761], ["Mg", "1d", 0.5, 0.5, 0.5], ["Cu", "2h", 0.5, 0.5, 0.0943], ["Cu", "2h", 0.5, 0.5, 0.2872]], "relaxed_in": "r²SCAN", "before_relaxation": {"source": "a calculated one from the Alexandria database", "space_group": "P4/mmm", "cell": {"a": 3.662, "c": 19.212}, "sites": [["La", "1a", 0, 0, 0], ["La", "2g", 0, 0, 0.1913], ["La", "2g", 0, 0, 0.3784], ["Mg", "1d", 0.5, 0.5, 0.5], ["Cu", "2h", 0.5, 0.5, 0.095], ["Cu", "2h", 0.5, 0.5, 0.2876]]}}, "notes_on_the_results": {"notes": ["No lower state came from starting with parallel or opposed spins."]}, "run_times": {"relaxation_and_ground_state": ["The learned potential PET-MAD, first guess at the structure, which DFT may not use (10 atoms): 15 s on 4 vCPUs (AMD EPYC).", "r²SCAN single point, 9 runs (10 atoms): from 10 s (128 k-points, light settings) to 41 s (128 k-points, spin-polarised, light settings) on 4 vCPUs, summing to 3.4 min.", "r²SCAN single point, 4 runs (20 atoms, spin-polarised, light settings): from 15 s to 23 s (both of those: 64 k-points) on 16 vCPUs (AMD EPYC), summing to 80 s.", "r²SCAN relaxation (10 atoms, 144 k-points, 5 steps): 22 s on 4 vCPUs (Intel Xeon).", "r²SCAN single point with band energies (10 atoms, 162 k-points, bands at 100 k-points): 8 s on 16 vCPUs (AMD EPYC).", "Together these used 40 vCPU-minutes."]}}